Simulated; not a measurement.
{"formula": "La2Rh2In", "space_group": "P4/mbm", "property": "phonon-limited electrical resistivity", "method": {"name": "Harmonic phonons and their coupling to the electrons by linear response in r²SCAN, without spin–orbit coupling, and then the Boltzmann equation, whose result our own script scales to the converged plasma energy", "program": "dft", "known_error": "In our tests it gave 0.35 to 1.6 times the measured resistivities of 37 compounds, and typically 0.85 times."}, "notes": ["The mesh of phonons stands for a supercell 13 Å wide. The electrons' smearing of 0.4 eV, with which the phonons were calculated, can hide a weak charge-density wave. For the sums over the Fermi surface, the phonons and their coupling were interpolated onto a much denser mesh.", "The resistivity that is given without an axis is the inverse of the conductivity's mean over directions, the mean free path is a mean too, and the plasma energy a root mean square.", "In our tests on 20 superconductors, λ in r²SCAN was typically 1.5 times the value inferred from experiment."], "caution": "Some of these results are doubtful; see the notes after them.", "structure": {"cell": {"a": 7.676, "c": 3.969}, "sites": [["La", "4g", 0.1703, 0.6703, 0], ["Rh", "4h", 0.3639, 0.8639, 0.5], ["In", "2b", 0, 0, 0.5]], "relaxed_in": "r²SCAN", "starting_structure": "a calculated one from the Materials Project"}, "values": {"resistivity_300K_microohm_cm": 130, "resistivity_by_axis_300K_microohm_cm": {"a": 170, "c": 93}, "resistivity_rise_300K_percent_per_K": 0.34, "resistivity_77K_microohm_cm": 30, "resistivity_of_8nm_wire_along_best_of_three_axes_300K_microohm_cm": 110, "current_weighted_mean_free_path_300K_nm": 2.1, "drude_lifetime_300K_fs": 4.7, "electronic_thermal_conductivity_by_wiedemann_franz_300K_W_per_m_K": 5.5, "plasma_energy_eV": 2.8, "plasma_energy_by_axis_eV": {"a": 2.4, "c": 3.4}, "root_mean_square_fermi_speed_1e6_m_per_s": 0.35, "states_of_both_spins_at_fermi_level_per_eV_per_atom": 0.58, "electron_phonon_coupling_lambda": 0.96, "transport_electron_phonon_coupling": 0.99, "phonon_energy_below_which_half_of_the_transport_coupling_lies_meV": 7.5, "phonon_energy_below_which_half_of_the_resistivity_at_77K_lies_meV": 7.2}, "ground_state": {"method": "r²SCAN", "program": "dft", "energy_above_hull_meV_per_atom": 37, "magnetic_order": "none"}, "notes_on_the_results": {"notes": ["In μΩ cm, the resistivity is 1207 times the transport coupling, λ_tr, over the square of the plasma energy in eV, times 0.99 for how fully 300 K excites the phonons, and times 0.87 for the rest: the current favours the states that scatter least, and the bands change within kT of the Fermi level. The rise with temperature and the value at 77 K are by Ziman's formula, which at 77 K lay 10 to 80% above the full Boltzmann equation in our tests.", "The mean free path is so short that a real crystal's resistivity would begin to saturate, below the value given. The wire is a square one along c, the best of three directions at right angles, whose walls scatter every electron diffusely. Wires in other directions may differ: in our two tests on cubic metals, they gave up to 7% more in NiAl, and about twice as much in ReO₃.", "The mean free path isn't scaled to the converged plasma energy, and its convergence with the mesh for the Fermi surface wasn't checked. With an eighth of the points on the mesh for the Fermi surface, the resistivity comes out within 1%, and the wire's differs by 1%. The density of states on the mesh for the Fermi surface is 9% above the converged one, so λ is probably about as much too high. The figure that is given for the states at the Fermi level is the converged one, and not the mesh's. There were 2 runs, in which the phonons' mesh, the k-points and the Fermi surface's mesh stood for supercells of the following widths. At 13, 27 and 81 Å, the Fermi surface wasn't well resolved, and λ was 0.96. The run at 13, 27 and 108 Å gave this result. The phonons' own mesh wasn't refined. At q = (0.5, 0, 0) and q = (0.5, 0, 0.5) in the reciprocal axes of the cell that is given, where a distortion would double the primitive cell, the phonons are merely interpolated, so an instability there could be missed."]}, "run_times": {"this_property": ["r²SCAN single point, 2 runs (10 atoms): 9 s (54 k-points) and 22 s (400 k-points) on 4 vCPUs (AMD EPYC).", "r²SCAN relaxation (10 atoms, 160 k-points, 2 steps): 18 s on 4 vCPUs (AMD EPYC).", "r²SCAN DFPT electron–phonon coupling with its ground state, Boltzmann resistivity and Eliashberg equations, 2 runs (10 atoms, 64 k-points, 8-point q-mesh): 46 min (1,728-point fine k- and q-mesh) and 51 min (4,096-point fine k- and q-mesh) on 60 vCPUs (Intel Xeon).", "Together these used 97 vCPU-hours."]}}